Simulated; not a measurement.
{"formula": "SrWO4", "space_group": "P4/nbm", "property": "point defect", "of": {"defect": "O vacancy"}, "method": {"name": "r²SCAN supercell at one k-point, searched from several starting structures in PBEsol, corrected for its size, and set against HSE06's band edges", "program": "VASP 6.6.1, with our DFT code for the band edges and the permittivity, and pydefect 0.10.1 for the correction", "known_error": "Seven anion vacancies' levels were 0.6 eV from measured ones on average; formation energies were 0.5 eV off for Schottky and Frenkel pairs, nearly all in halides, and a like calculation of neutral oxygen vacancies was 0.8 eV off."}, "notes": ["Charges from +2 to −2 were calculated, in a supercell of 48 atoms whose images lie 9.7 Å apart. There, at one mean-value k-point, away from Γ, VASP relaxed nine defect structures with PBEsol, and then, with r²SCAN, the best at each charge that the defect held. A relaxation stops, often at its first step in the second functional, once it is predicted to gain under 4 meV more in the first or 8 meV in the second, and that gain is counted. One that runs out of steps may have up to 50 meV left. The size correction (after Kumagai and Oba) uses a static permittivity of 8.8 to 9.4 by axis.", "The remaining notes are on the crystal's structure and ground state.", "In a wide-gap oxide of Ti, V, Nb, Ta, Mo or W, the gap in r²SCAN is typically 0 to 15% below the measured edge of absorption, by our tests."], "caution": "Some of these results are doubtful; see the notes after them.", "values": {"host_band_gap_eV": 5.34, "stable_charges": [2, 1, 0, -1], "transition_levels": [{"charges": "+2/+1", "above_valence_band_eV": 2.83, "below_conduction_band_eV": 2.5}, {"charges": "+1/0", "above_valence_band_eV": 3.56, "below_conduction_band_eV": 1.77}, {"charges": "0/-1", "above_valence_band_eV": 5.19, "below_conduction_band_eV": 0.15}], "formation_energy_with_fermi_level_at_valence_band_top_eV": {"+2": -4.23, "+1": -1.4, "0": 2.17, "-1": 7.35}, "formation_energy_with_fermi_level_in_mid_gap_eV": 1.11, "growth_for_these_energies": {"favours_the_defect": "most", "chemical_potentials_from_elements_at_0_K_eV": {"O": -3.44}, "in_equilibrium_with": ["elemental W", "solid Sr₇W₄O₁₉ from the Materials Project"]}, "opposite_growth": {"chemical_potentials_from_elements_at_0_K_eV": {"O": -1.1}, "in_equilibrium_with": ["O₂ gas at 1000 K and 1 bar"], "adds_to_formation_energy_eV": 2.34}, "unpaired_electrons": {"+2": 0, "+1": 1, "0": 0, "-1": 1}, "capture_of_a_carrier": {"charge_before": 1, "captures": "hole", "zero_phonon_line_eV": 2.83, "relaxation_energy_eV": 1.41, "mean_phonon_energy_meV": 50, "huang_rhys_factor": 28.2, "classical_barrier_to_nonradiative_capture_eV": 0.36, "emission_peak_if_radiative_eV": 1.42, "emission_width_at_300_K_eV": 0.72}}, "structure": {"origin_choice": 2, "cell": {"a": 5.864, "c": 5.079}, "sites": [["Sr", "2a", 0.25, 0.25, 0], ["W", "2d", 0.75, 0.25, 0.5], ["O", "8m", 0.0825, 0.9175, 0.2777]], "relaxed_in": "r²SCAN", "starting_structure": "a guess, made by putting other elements into another crystal's structure, and relaxing or resizing it with learned potentials"}, "ground_state": {"method": "r²SCAN", "program": "our DFT code", "energy_above_hull_meV_per_atom": 46, "magnetic_order": "none"}, "notes_on_the_results": {"notes": ["Aligned by the mean electrostatic potential, HSE06's valence-band top lies 0.72 eV below r²SCAN's, and its conduction-band bottom 0.39 eV above r²SCAN's, whose gap is 4.22 eV with the supercell's settings. These values leave out spin–orbit coupling, which narrows the ground state's gap by 0.03 eV. Unless it is said below, a deep level stays put while those edges move, so its depth changes by that edge's shift.", "At a charge of +2, one O atom nearby moves 1.2 Å, to lie between two empty sites, and then has 2 W at 1.92 Å, while one other O atom moves 0.6 Å towards the site. At a charge of +1, with one unpaired electron and 78% of the atoms' spin on one W, its nearest W (at first 1.79 Å away) moves by under 0.05 Å on average. At a charge of 0, its nearest W (at first 1.79 Å away) moves about 0.1 Å outwards. At a charge of −1, with one unpaired electron and 70% of the atoms' spin on one W, its nearest W (at first 1.79 Å away) moves about 0.1 Å outwards.", "At a charge of +1 the defect can capture a hole from the valence-band top, which frees 2.83 eV. The atoms then move, by 4.6 amu^½ Å in mass-weighted distance, and give 1.41 eV to phonons, so the emission peaks at 1.42 eV. Of that relaxation, 0.27 eV is the correction for the cell's size, mostly for the ions' polarisation beyond it. The motion and its forces are only those within the cell. By the forces that set off that motion, the phonons' mean energy is 50 meV, and so the Huang–Rhys factor is 28. That makes the band 0.63 eV wide at half its height in the cold, and 0.72 eV at 300 K. The two states' parabolas cross 0.36 eV up, which is the classical barrier to capture without light. Any error in HSE06's gap passes into these energies. Stiff modes rule the phonons' mean energy, so the Huang–Rhys factor is a lower bound. The hole is taken from its band's edge, though by this method it first traps itself in this crystal, by 0.80 eV, which would lower the zero-phonon line by as much. In our tests in GaN, this method's emission peaks were 0.15 to 0.9 eV too low.", "O₂ is taken as no richer than at 1000 K and 1 bar, and all else is at 0 K. With the Fermi level less than 2.12 eV above the valence-band top its energy is below zero, so it would form until it had pushed the Fermi level back.", "The level (0/−1) lies inside r²SCAN's own conduction band, and would leave the gap if it moved with that edge to HSE06's. By this method, the last electron at a charge of −1 is bound hardly more deeply, if at all, than one that traps itself in the perfect crystal, which gains 0.61 eV with its self-interaction avoided. So it may belong or pass to the host, and that charge may not be stable. Only the nearest neighbours are listed, so longer bonds may be left out. In such a compound of W, HSE06's gap may be too wide as well as too narrow, and the levels' depths err with it. The edges' error also passes into the formation energies of charged states, and of those with a shallow or localised carrier.", "The remaining notes are on the crystal's structure and ground state.", "The crystal's relaxation began in space group P2/c with 12 atoms in the primitive cell, and ended within 0.03 Å of the higher symmetry of space group P4/nbm.", "The crystal lies 46 meV per atom above another structure of this formula, one from the Materials Project in space group I4_1/a."]}, "run_times": {"this_property": ["Our DFT code, r²SCAN single point (12 atoms, 48 k-points): 6 s on 4 vCPUs (AMD EPYC).", "Our DFT code, HSE06 single point with band energies (12 atoms, 36 k-points, bands at 1 k-point): 20 s on 16 vCPUs (AMD EPYC).", "Our DFT code, r²SCAN single point with band energies (12 atoms, 108 k-points, bands at 4 k-points): 7 s on 4 vCPUs (AMD EPYC).", "Our DFT code, r²SCAN DFPT Γ-point phonons, permittivity and Born charges with their ground state (12 atoms, 48 k-points, further k-points of its own for the field's response): 15 s on 16 vCPUs (AMD EPYC).", "pydefect, finite-size charge corrections, 12 runs: 2 to 3 s each on 4 vCPUs (AMD EPYC), summing to 33 s.", "Its runs, timed or not, include those on the perfect crystal, and any on an element, but not those behind its hull of competing phases."]}}